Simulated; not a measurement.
{"formula": "Tl2CaNiF6", "space_group": "Fm-3m", "property": "relaxed structure and formation energy", "method": {"name": "r²SCAN+U (U = 2.4 eV on Ni)", "program": "our DFT code", "known_error": "On oxides and halides with a U in our tests, it missed measured formation enthalpies by 0.03 eV per atom and volumes by 1% on average. Its competing phases and elements may have used any of our builds. Put on one zero, their energies agreed within 0.13 meV per atom in nine of ten, but about one magnetic run in fifty ended in another state."}, "notes": ["A learned potential took the relaxation's first steps, and DFT finished it. No distortion of lower symmetry was looked for, except any that an order of spins or orbitals brings, so the crystal may be unstable against one.", "The values with spin–orbit coupling rest on a further run, with no atom moved and the spins started along c. All the others leave it out. In our tests on six compounds, our DFT code and VASP differed by 0.01 eV per atom on average in the coupling's effect on the formation energy.", "The hull is built from a list of measured and predicted phases of these elements, in the same method. Most of those were relaxed by a learned potential and then loosely by DFT, which in a few left the potential's cell as it was.", "The energies of the metals with a U, and of O₂, F₂ and Cl₂, each have a shift that is fitted to measured formation enthalpies.", "In our tests on fluorides of Cr and Co, the method favoured the metal's higher valence by about 0.2 eV per metal atom, which bears on the energy above the hull.", "The formation energy is relative to hcp Tl, fcc Ca, Ni's fitted energy and F₂'s fitted energy.", "Our list of phases has no other structure of this formula, so none was compared.", "Its gap is called direct or indirect in the zone of the magnetic cell, which is twice as large as the crystal's primitive cell and folds its bands.", "In our tests on five chlorides and bromides, the gap in r²SCAN with a U was up to 1.5 eV too narrow. We have tested no fluoride, whose gap may be several eV too narrow.", "With spin–orbit coupling a gap in r²SCAN+U is usually too narrow, so it needn't be nearer the real one than the gap without.", "r²SCAN+U can choose the wrong magnetic order, or give one to a crystal that really has none."], "caution": "Some of these results are doubtful; see the notes after them.", "values": {"formation_energy_eV_per_atom": -2.739, "energy_above_hull_meV_per_atom": 13, "band_gap_eV": 4.49, "gap_is_direct": true, "least_direct_gap_eV": 4.49, "density_g_per_cm3": 6.7, "volume_Å3_per_atom": 15.4, "magnetic_order": "antiferromagnetic", "kind_of_order_is_decided_in_this_method": false, "net_moment_μB_per_formula_unit": 0.0, "formation_energy_with_spin_orbit_eV_per_atom": -2.699, "band_gap_with_spin_orbit_eV": 4.27, "dimensions_of_bonding": 3, "is_polar": false, "nearest_neighbours_Å": {"Ni–F": 2.02, "Ca–F": 2.24, "Tl–F": 3.01}, "neighbours": {"Tl": "12 F at 3.01 Å [TlF₁₂ cuboctahedron]", "Ca": "6 F at 2.24 Å [CaF₆ octahedron]", "Ni": "6 F at 2.02 Å [NiF₆ octahedron]", "F": "1 Ni at 2.02 Å, 1 Ca at 2.24 Å and 4 Tl at 3.01 Å"}, "shortest_distances_of_other_pairs_Å": {"Tl–Ca": 3.68, "Tl–Ni": 3.68}, "lowest_mixture_of_other_formulas": [{"formula": "Tl2NiF4", "space_group": "I4/mmm", "share_of_atoms": 0.7, "formation_energy_eV_per_atom": -2.107, "structure_is_from": "the Materials Project"}, {"formula": "CaF2", "space_group": "Fm-3m", "share_of_atoms": 0.3, "formation_energy_eV_per_atom": -4.259, "structure_is_from": "the Materials Project"}], "energy_above_that_mixture_meV_per_atom": 13}, "structure": {"cell": {"a": 8.509}, "sites": [["Tl", "8c", 0.25, 0.25, 0.25], ["Ca", "4a", 0, 0, 0], ["Ni", "4b", 0.5, 0.5, 0.5], ["F", "24e", 0.2629, 0, 0]], "relaxed_in": "r²SCAN+U (U = 2.4 eV on Ni)", "before_relaxation": {"source": "a calculated one from the Alexandria database", "space_group": "Fm-3m", "cell": {"a": 8.627}, "sites": [["Tl", "8c", 0.25, 0.25, 0.25], ["Ca", "4a", 0, 0, 0], ["Ni", "4b", 0.5, 0.5, 0.5], ["F", "24e", 0.2627, 0, 0]]}}, "notes_on_the_results": {"notes": ["The lowest orders that were compared lie within 1 meV per magnetic atom of each other, so in this method the crystal would order only below about 10 K, if at all, unless other pairs of spins couple more strongly.", "Through its 12 F, Tl shares faces with 6 Tl, 4 Ca and 4 Ni, and corners with 12 Tl. Through its 6 F, Ca shares faces with 8 Tl, and corners with 6 Ni. Through its 6 F, Ni shares faces with 8 Tl, and corners with 6 Ca.", "The magnetic order is undecided, since the lowest states are too close to rank with confidence.", "The gap depends on the order: in r²SCAN+U and on the same k-points, another state, with a net moment of 2.0 μB per formula unit, has a gap that is 0.12 eV narrower.", "Occupations of the d shells' natural orbitals, out of 1 for each spin, with U = 2.4 eV on Ni: Ni, majority 1.00 × 5 and minority 1.00 × 3, 0.10 × 2."]}, "run_times": {"relaxation_and_ground_state": ["The learned potential PET-OMat, first guess at the structure, which DFT may not use (10 atoms): 13 s on 4 vCPUs (AMD EPYC).", "Our DFT code, r²SCAN+U single point, 5 runs: from 5 s (10 atoms, 4×4×4 k-mesh, light settings) to 14 s (20 atoms, 32 k-points, spin-polarised, light settings) on 4 vCPUs (Intel Xeon), summing to 51 s.", "Our DFT code, r²SCAN+U relaxation (10 atoms, 4×4×4 k-mesh, spin-polarised, 5 steps): 15 s on 4 vCPUs (Intel Xeon).", "Our DFT code, r²SCAN+U relaxation, 2 runs (spin-polarised, 2 steps): 8 s (10 atoms, 6×6×6 k-mesh) and 9 s (20 atoms, 108 k-points) on 16 vCPUs (Intel Xeon).", "Our DFT code, r²SCAN+U single point with band energies, 3 runs (20 atoms, 108 k-points, spin-polarised): from 22 s (bands at 39 k-points) to 22 s (bands at 22 k-points) on 16 vCPUs (Intel Xeon), summing to 66 s.", "Our DFT code, r²SCAN+U single point with band energies (20 atoms, 25 k-points, bands at 9 k-points, spin-polarised): 25 s on 4 vCPUs (Intel Xeon).", "Our DFT code, r²SCAN+U+SOC single point with band energies, 2 runs (20 atoms, 25 k-points): 34 s (bands at 9 k-points) and 70 s (with a search for the band edges over many further k-points) on 16 vCPUs (Intel Xeon).", "Together these used 57 vCPU-minutes."]}}